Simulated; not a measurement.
{"formula": "Na3Cr3USe8", "space_group": "R-3m", "property": "effective masses", "method": {"name": "r²SCAN without spin–orbit coupling or phonons, as the bare bands' conductivity masses, averaged over each edge's carriers at 300 K", "program": "The DFT code and BoltzTraP2 26.3.1", "known_error": "We have no test on magnets or on bands as narrow as its holes', whose masses depend strongly on the functional, and whose real carriers often hop as small polarons."}, "notes": ["A carrier's mass is the harmonic mean over directions.", "The distance to the next band is the least at one k-point, among the states within 0.1 eV of the edge.", "A density-of-states mass is that of one band with both spins which would hold as many carriers.", "Spin–orbit coupling splits a degenerate valence top, and can make the holes' density-of-states mass lighter.", "The moments are held in their order, which a real crystal may have lost at 300 K. Another order, even of nearly the same energy, can halve or double a heavy mass.", "Values are capped at 50 mₑ. A heavier mass is only rough, and the interpolation's noise can make it far too light.", "In reality an actinide's 5f bands are much changed by spin–orbit coupling and by correlation, which are left out, so the figures for any edge that is made of them are only a rough guide.", "Coordinates of k are in the reciprocal axes of the conventional cell.", "The remaining notes are on the crystal's structure and ground state.", "A partly filled 5f shell has several states in r²SCAN, and a calculation can end in one that is up to 0.1 eV per atom above the lowest, with another gap and another ranking of the magnetic orders.", "The ground state's moments on uranium are the spins alone, without the orbital moments that spin–orbit coupling brings. The real moments on uranium, and their order, may be quite different, or they may vanish.", "r²SCAN puts the filled 5f levels of uranium too high and the empty ones too low, so the real gap may be much wider than r²SCAN's.", "With spin–orbit coupling a gap in r²SCAN is usually too narrow, so it needn't be nearer the real one than the gap without.", "r²SCAN can choose the wrong magnetic order, or give one to a crystal that really has none."], "caution": "Some of these results are doubtful; see the notes after them.", "values": {"electron_mass_mₑ": 1.0, "electron_masses_by_direction_mₑ": {"in the ab plane": 0.82, "along c": 2.3}, "electron_density_of_states_mass_mₑ": 1.7, "effective_density_of_conduction_states_at_300_K_per_cm3": 5.8e+19, "conduction_bottom_at": "zone-boundary point k = (0, 0.5, 1)", "distance_to_the_next_conduction_band_of_its_spin_eV": 0.03, "distance_to_the_conduction_bottom_of_the_other_spin_eV": 0.94, "hole_mass_mₑ": 3.7, "hole_masses_by_direction_mₑ": {"in the ab plane": 2.5, "along c": "over 50"}, "hole_density_of_states_mass_mₑ": 4.7, "effective_density_of_valence_states_at_300_K_per_cm3": 2.6e+20, "valence_top_at": "Γ", "distance_to_the_next_valence_band_of_its_spin_eV": 0.0, "distance_to_the_valence_top_of_the_other_spin_eV": 0.83}, "structure": {"cell": {"a": 7.607, "c": 20.602}, "sites": [["Na", "9d", 0.5, 0, 0.5], ["Cr", "9e", 0.5, 0, 0], ["U", "3a", 0, 0, 0], ["Se", "6c", 0, 0, 0.267], ["Se", "18h", 0.1539, 0.8461, 0.5941]], "relaxed_in": "r²SCAN", "starting_structure": "a calculated one from the Alexandria database"}, "ground_state": {"method": "r²SCAN", "program": "dft", "energy_above_hull_meV_per_atom": 31, "magnetic_order": "ferromagnetic", "kind_of_order_is_decided_in_this_method": false}, "notes_on_the_results": {"notes": ["Spin–orbit coupling, which is left out, takes much of r²SCAN's gap, so the real masses may be far from these, and even several times lighter.", "Holes, whose edge lies at Γ: 2.47 mₑ in the ab plane and 120 along c, with a harmonic mean of 3.66. Their density-of-states mass, that of one band with both spins which would hold as many carriers as all their valleys do, is 4.73 mₑ. Two bands of one spin meet at the edge, to within 5 meV. The other spin's edge lies about 0.83 eV lower.", "The gap of these bands, 0.34 eV, is well under HSE06's, 1.28, so their edges may be other states than the real ones, or have other shapes.", "The real crystal may be a metal, without these band edges.", "The remaining notes are on the crystal's structure and ground state.", "The magnetic order is undecided, since the lowest states are too close to rank with confidence."]}, "run_times": {"this_property": ["r²SCAN single point with band energies, 6 runs (15 atoms, 400 k-points, spin-polarised): from 42 s (bands at 80 k-points) to 2.4 min (bands at 28 k-points) on 16 vCPUs (Intel Xeon), summing to 8.7 min.", "BoltzTraP2, band interpolation and Boltzmann transport (15 atoms, 6 bands, 248 irreducible k-points): 4 s on 4 vCPUs (AMD EPYC).", "Together these used 2.3 vCPU-hours."]}}